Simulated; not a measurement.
{"formula": "YRu4Sn6", "space_group": "I-42m", "property": "surface energy and work function", "of": {"face": "(0 0 1)", "termination": "2 Sn, with 2 Ru at 1.27 Å beneath it as cut"}, "method": {"name": "r²SCAN on a slab", "program": "dft", "known_error": "In our r²SCAN tests, work functions were 0.2 eV too low on average and up to 0.7 (37 faces of 16 crystals), and five elements' mean surface energies within 21% of measurement; compounds' are untested."}, "notes": ["The surface stress is rough: in our test on one face of a metal, it went from 0.8 to 1.9 N/m with the mesh and the thickness.", "The cut breaks 8.5 Ru–Sn (2.58 Å) and 8.5 Y–Sn (3.34 Å) bonds per nm², for the two new faces together.", "The slab is bare and stoichiometric. A learned potential (PET-OMat) chose its cut and starting positions, from which r²SCAN relaxed it. A reconstruction may have been missed, and no other thickness was tried.", "The values leave out spin–orbit coupling."], "values": {"surface_energy_J_per_m2": 1.54, "work_function_eV": 4.75, "tensile_surface_stress_averaged_over_directions_N_per_m": 0.6, "outer_atoms_move_out_from_slab_middle_A": {"Sn": -0.01}}, "structure": {"cell": {"a": 6.865, "c": 9.802}, "sites": [["Y", "2a", 0, 0, 0], ["Ru", "8i", 0.1743, 0.1743, 0.4227], ["Sn", "4c", 0, 0.5, 0], ["Sn", "8i", 0.1743, 0.1743, 0.7063]], "relaxed_in": "r²SCAN", "starting_structure": "a calculated one from the Materials Project", "slab": {"atoms": 33, "thickness_A": 14.7, "surface_cell": {"a": 6.87, "b": 6.87, "gamma": 90.0}}}, "ground_state": {"method": "r²SCAN", "program": "dft", "energy_above_hull_meV_per_atom": 0, "magnetic_order": "none"}, "run_times": {"this_property": ["The learned potential PET-OMat, first guess at the structure, which DFT may not use (11 atoms): 11 s on 4 vCPUs (Intel Xeon).", "The learned potential PET-OMat, screening and relaxations of candidate slabs, 3 runs (at most 112 atoms): from 55 s (1 face) to 6.8 min (12 faces) on 16 vCPUs (AMD EPYC), summing to 8.7 min.", "r²SCAN relaxation in a fixed cell, 5 runs (cell with vacuum): from 83 s (33 atoms, 36 k-points, 8 steps) to 5.0 min (44 atoms, 24 k-points, 7 steps) on 16 vCPUs (AMD EPYC), summing to 14 min.", "r²SCAN single point, 10 runs: from 42 s (33 atoms, 64 k-points, cell with vacuum) to 3.3 min (22 atoms, 480 k-points) on 16 vCPUs (AMD EPYC), summing to 18 min.", "Together these used 11 vCPU-hours.", "These runs were for 5 cuts of its faces together."]}}